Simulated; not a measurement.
{"material": "amorphous Zn₅₇In₂₉Ga₁₄ oxide", "nominal_atomic_percent": {"Ga": 6.32, "In": 13.09, "O": 54.85, "Zn": 25.73}, "how_its_cells_were_made": "The learned potential PET-MAD-S 1.6 cooled 6 melts of about 101 atoms (starting temperature 2900 to 3300 K) at 63 to 72 K/ps, with its pressure corrected to DFT's, to 45% of their starting temperature, and then to 300 K in a few ps. VASP, in r²SCAN+rVV10 without spin, then relaxed each glass's atoms and volume at 0 K. Springs kept the hot anions from pairing. So fast a quench leaves more disorder than a real glass has, and the composition may really crystallise or unmix.", "cell": "Number 6 of 6. One cell's values scatter about the glass's.", "atoms_in_the_cell": {"Ga": 6, "In": 14, "O": 57, "Zn": 27}, "structure": {"method": "A learned potential's quench, last relaxed in r²SCAN+rVV10 by our DFT code.", "cubic_cell_side_angstrom": 10.941, "positions_angstrom": {"Ga": [[1.65, 10.13, 5.05], [0.67, 3.28, 2.4], [7.03, 1.02, 4.95], [6.26, 5.88, 4.32], [0.46, 7.89, 9.29], [8.83, 1.1, 2.56]], "In": [[8.67, 10.61, 0.06], [8.16, 3.37, 10.65], [7.26, 9.28, 7.8], [5.06, 3.87, 9.71], [10.61, 1.77, 5.06], [0.11, 10.77, 8.18], [9.56, 6.75, 6.59], [3.06, 2.04, 4.06], [3.01, 2.04, 7.99], [6.1, 3.35, 2.72], [3.41, 9.17, 8.38], [5.46, 0.05, 2.37], [8.16, 1.26, 8.02], [4.73, 10.67, 6.27]], "O": [[1.78, 0.38, 3.67], [4.16, 0.23, 8.28], [4.9, 4.42, 4.05], [1.17, 4.19, 7.29], [7.03, 7.79, 0.11], [10.66, 4.74, 1.86], [9.54, 7.39, 2.27], [10.39, 5.78, 4.82], [3.31, 7.0, 7.78], [1.16, 1.87, 1.1], [3.26, 5.16, 10.05], [2.59, 5.9, 5.23], [8.51, 5.47, 10.79], [8.96, 8.18, 5.21], [1.45, 9.43, 9.08], [9.16, 10.19, 7.5], [3.59, 1.59, 5.96], [4.14, 8.48, 10.23], [6.49, 6.62, 2.48], [8.42, 1.69, 0.81], [7.19, 9.96, 1.63], [3.87, 2.26, 10.11], [8.81, 0.51, 4.52], [9.88, 8.65, 10.22], [9.87, 10.6, 1.85], [10.08, 2.37, 3.14], [6.84, 2.49, 9.19], [7.73, 4.68, 3.92], [3.16, 6.73, 2.15], [4.33, 1.97, 2.45], [5.58, 10.89, 4.44], [9.72, 0.82, 9.54], [2.42, 4.05, 2.01], [0.79, 6.7, 10.7], [5.32, 8.79, 7.31], [1.15, 8.46, 4.4], [6.84, 0.21, 6.73], [1.44, 9.3, 1.31], [0.39, 7.35, 7.51], [7.05, 1.58, 3.05], [6.24, 3.98, 0.74], [4.0, 9.37, 2.49], [1.18, 1.54, 8.66], [8.11, 7.41, 8.06], [0.3, 10.93, 6.01], [6.13, 5.54, 6.26], [5.19, 7.36, 4.6], [2.87, 9.45, 6.23], [9.48, 2.41, 6.72], [5.98, 5.7, 9.46], [4.75, 10.86, 0.38], [8.82, 4.91, 7.29], [1.27, 3.12, 4.34], [7.05, 10.48, 9.56], [10.19, 3.61, 9.88], [4.12, 3.8, 7.72], [6.67, 2.68, 5.67]], "Zn": [[6.68, 5.92, 0.61], [10.45, 5.24, 0.02], [4.91, 7.72, 2.73], [9.35, 9.96, 5.58], [7.76, 8.15, 2.01], [10.38, 3.75, 7.95], [7.11, 5.68, 7.93], [1.03, 4.79, 5.45], [5.13, 3.77, 6.08], [3.23, 9.6, 0.63], [0.8, 0.11, 1.96], [5.92, 9.3, 10.86], [4.35, 6.72, 9.61], [5.39, 0.87, 9.74], [1.95, 7.45, 6.16], [8.15, 3.88, 5.76], [10.77, 8.24, 1.04], [3.12, 2.48, 0.91], [4.76, 7.07, 6.41], [8.5, 7.26, 9.96], [9.35, 5.34, 3.1], [0.23, 1.99, 10.32], [3.19, 5.32, 3.5], [2.59, 5.15, 8.1], [2.35, 5.69, 0.72], [2.3, 8.33, 2.84], [10.37, 7.68, 3.97]]}}, "density": {"method": "The volume that VASP's r²SCAN+rVV10 gave after the learned potential's quench.", "known_error": "It was 4% from the measured density (root mean square) in 45 oxide glasses and dense films.", "g_per_cm3": 5.96}, "thermal_conductivity": {"method": "Calculated by the harmonic theory of Allen and Feldman, in r²SCAN+rVV10 without spin, by our plane-wave PAW DFT code. That relaxed the cell's atoms again at its volume, to 0.003 eV/Å, and found its force constants by perturbation theory, at 500 eV and Γ. They were interpolated to 4×4×4 wavevectors, with the long-ranged forces of the Born charges. A mode's diffusivity sums its couplings to the others by the heat flux, and we gave that sum's delta function a Gaussian's standard deviation of 0.9 meV, which is four spacings of the lower half of the modes. The modes have Bose–Einstein statistics, and the structure is frozen at every temperature. Anharmonicity, the long free paths of sound waves, any electrons' heat and a film's interfaces are left out.", "known_error": "It usually reads low, and it failed its check on films. For about 55 bulk oxide glasses at room temperature, it gave a median 0.8 of the measured value, and 0.65 to 1.1 for eight in ten. About a quarter of those were measured as diffusivities, which we multiplied by our own heat capacities. For 19 oxide and nitride films the median was 0.8 too, but that range was 0.5 to 1.6, and it predicted the changes between one laboratory's films no better than assuming none. In–Zn and In–Ga–Zn oxides read 0.45 to 0.75, and no oxide of Hf or Zr could be checked. Other temperatures are nearly unchecked, and the cold values can be much lower still, as Si₃N₄'s was at 100 K.", "at_300_k_w_per_m_k": 0.764, "along_x_y_and_z_at_300_k_w_per_m_k": [0.75, 0.773, 0.77], "by_temperature_w_per_m_k": {"100 K": 0.462, "150 K": 0.587, "200 K": 0.67, "250 K": 0.726, "300 K": 0.764, "400 K": 0.809, "500 K": 0.833, "600 K": 0.848}}, "dielectric_response": {"method": "Perturbation theory in r²SCAN+rVV10 by our DFT code, on a shifted 2×2×2 mesh, with the ions' part from the harmonic modes at Γ. One soft mode can dominate that part in a cell.", "known_error": "These weren't themselves checked against measurements. In 356 oxide cells both constants were a median 2% above those of a method in VASP, whose static constant erred by about 25% against measured oxides. That one was 1.6 to 1.8 times too high for five of nine films with much La or Zr, and only 0.4 to 0.6 of the four highest measured constants, those of Nb₂O₅, SrTa₂O₆, LaLuO₃ and a bismuth borate.", "electronic_dielectric_constant": 4.32, "static_dielectric_constant": 15.2, "mean_born_charges_e": {"Ga": 2.9, "In": 3.2, "O": -2.09, "Zn": 2.1}}, "run_times": ["r²SCAN+rVV10 relaxation, perturbation theory with a field and Allen–Feldman sums in our DFT code (104 atoms): 747 s on 16 vCPUs (AMD EPYC)."]}